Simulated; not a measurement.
{"formula": "NbPt5Al", "space_group": "P4/mmm", "property": "orbital make-up of the electronic states", "method": {"name": "r²SCAN, with Löwdin's projections of the states", "program": "our DFT code", "known_error": "In our tests on 61 crystals, our DFT code and VASP agreed within 0.05 eV on a centre and 1 point on a share nine times in ten, but another choice of orbitals often changes a share by 10 to 60% of itself, and typically moves a centre by 0.1 eV, or by 0.3 for an early metal's d and 0.7 for a metal's p."}, "notes": ["Our DFT code projects the states on free atoms' orbitals, made orthogonal by Löwdin's method, and our own script averages over energy, so counts and shares are approximate.", "A shell's centre is the mean energy of the middle 80% of its filled states, over all its element's atoms, and its marks are the means around their 10% and 90% points. Its count includes its share of the bonds, so a formally empty shell has one too.", "Energies are from the Fermi level, and states are counted down to −12 eV, or −17 for Nb 4d and Al 3p. A shell may have gaps between its marks, so its centre is a mean and needn't be a level. Weight in a distant band can pull a mark far out, and the centre too.", "Densities of states are of both spins, and are converged to about 5%, except beside narrow peaks and in dips. Those at the Fermi level are averaged over about 0.1 eV, so beside a steep edge they take in its tail.", "The rest of the states lies in shells that aren't named, such as most elements' outer s, or in no orbital, as between the atoms. Most metals' empty p shells aren't projected on, so their neighbours' counts and shares take in part of that weight.", "These states are calculated without spin–orbit coupling, which would split Pt 5d."], "values": {"filled_shells": {"Nb 4d": {"electrons_per_atom": 4.0, "centre_eV": -4.17, "lower_mark_eV": -6.8, "upper_mark_eV": -1.3}, "Pt 5d": {"electrons_per_atom": 9.0, "centre_eV": -4.13, "lower_mark_eV": -6.5, "upper_mark_eV": -1.8}, "Al 3p": {"electrons_per_atom": 2.3, "centre_eV": -4.55, "lower_mark_eV": -7.8, "upper_mark_eV": -1.6}}, "states_at_the_fermi_level_per_eV_per_atom": 0.22, "mean_states_per_eV_per_atom_in_ranges_from_the_fermi_level": {"−1.5 to 0 eV": 0.38, "−0.3 to 0 eV": 0.15, "0 to 0.3 eV": 0.37, "0 to 1.5 eV": 0.83}, "shares_at_the_fermi_level_percent": {"Nb 4d": 55, "Pt 5d": 28, "Al 3p": 5, "the rest": 12}, "states_at_the_fermi_level_per_eV_per_atom_of_its_element": {"Nb 4d": 0.84, "Pt 5d": 0.085, "Al 3p": 0.083}}, "structure": {"cell": {"a": 3.999, "c": 6.935}, "sites": [["Nb", "1a", 0, 0, 0], ["Pt", "1c", 0.5, 0.5, 0], ["Pt", "4i", 0, 0.5, 0.2792], ["Al", "1d", 0.5, 0.5, 0.5]], "relaxed_in": "r²SCAN", "starting_structure": "a calculated one from the Alexandria database"}, "ground_state": {"method": "r²SCAN", "program": "our DFT code", "energy_above_hull_meV_per_atom": 12, "magnetic_order": "none"}, "notes_on_the_results": {"notes": ["Within 1.5 eV of the Fermi level the density of states, per eV and atom and averaged over about 0.1 eV, is highest (1.41) at +0.70 eV. Within 1.5 eV of the Fermi level it is lowest (0.11) at −0.30 eV."]}, "run_times": {"this_property": ["Our DFT code, r²SCAN single point with density of states (7 atoms, 405 k-points, 2,890-point k-mesh for the density of states): 36 s on 4 vCPUs (AMD EPYC)."]}}